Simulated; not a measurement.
{"formula": "Sc2Ni3Pt3", "space_group": "Pmmm", "property": "magnetic ground state among collinear orders", "method": {"name": "r²SCAN", "program": "dft", "known_error": "On metals of V to Ni other than oxides and halides in our tests, it told rightly whether a magnet has a net moment or is an antiferromagnet in 82 of 96, made strong magnets' net moments 14% too large on average, and gave moments to 13 of 22 that have no magnetic order. Its competing phases and elements may have used any of our builds. Put on one zero, their energies agreed within 0.13 meV per atom in nine of ten, but about one magnetic run in fifty ended in another state."}, "notes": ["The moments are spins alone, and a site's is that within a sphere whose radius is about 0.4 of its atom's shortest bond.", "A label such as Ni1 counts that element's sites, in the structure's order.", "The values with spin–orbit coupling rest on a further run, with no atom moved and the spins started along c. All the others leave it out.", "Moments that are too large can reverse the polarisation's sign, as they do in iron.", "In our tests r²SCAN made most magnetic metals' net moments too large, a few by over half. A weak moment can be several times too large, and even a large one may not be real."], "caution": "Some of these results are doubtful; see the notes after them.", "values": {"magnetic_order": "ferromagnetic", "kind_of_order_is_decided_in_this_method": true, "net_moment_μB_per_formula_unit": 1.26, "magnetisation_T": 0.13, "site_moments_μB": {"Sc": -0.07, "Ni1": 0.45, "Ni2": 0.5, "Pt1": 0.09, "Pt2": 0.1, "Pt3": 0.09}, "spin_polarisation_at_fermi_level_percent": -69, "with_spin_orbit": {"sizes_of_spin_moments_μB": {"Ni": 0.47}, "net_spin_moment_μB_per_formula_unit": 1.17}, "without_it_on_the_same_k_points": {"sizes_of_spin_moments_μB": {"Ni": 0.46}, "net_spin_moment_μB_per_formula_unit": 1.12}, "list_of_orders": [{"order": "parallel spins", "energy_meV_per_magnetic_atom": 0}, {"order": "spins opposed in none of the Ni2–Ni2 pairs at 3.70 Å, none of the Ni1–Ni1 pairs at 3.87 Å and 1/5 of the Ni2–Ni2 pairs at 3.88 Å", "energy_meV_per_magnetic_atom": 11.2}, {"order": "spins opposed in none of the Ni2–Ni2 pairs at 3.70 Å, half of the Ni1–Ni1 pairs at 3.87 Å and 2/5 of the Ni2–Ni2 pairs at 3.88 Å (0.2 μB on Ni)", "energy_meV_per_magnetic_atom": 34}]}, "structure": {"cell": {"a": 3.869, "b": 3.881, "c": 7.576}, "sites": [["Sc", "2q", 0, 0, 0.2457], ["Ni", "1b", 0.5, 0, 0], ["Ni", "2t", 0.5, 0.5, 0.244], ["Pt", "1d", 0.5, 0, 0.5], ["Pt", "1e", 0, 0.5, 0], ["Pt", "1g", 0, 0.5, 0.5]], "relaxed_in": "r²SCAN", "starting_structure": "a calculated one from the Alexandria database"}, "ground_state": {"method": "r²SCAN", "program": "dft", "energy_above_hull_meV_per_atom": 9}, "notes_on_the_results": {"notes": ["By their coarse meshes of k-points, the list's energies can be several meV off.", "The polarisation is averaged over about 0.1 eV, and is negative since it favours the minority spin.", "Another structure of this formula, one built by analogy with a form of Sc₂Rh₃Pt₃, in space group Pmmm too but with its atoms arranged differently, lies 6 meV per atom below the crystal.", "This is the lowest state found from 18 collinear starts. The list's distances and energies, per Ni, are from rougher runs with fewer k-points, on the structure relaxed from parallel spins. With the two compared states relaxed and with the full k-points, the best other state lies 12.0 meV per Ni higher. The list leaves out further states, from +36 up."]}}